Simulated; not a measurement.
{"formula": "LiPu4Tl5", "space_group": "P4/mmm", "property": "Bader charges", "method": {"name": "r²SCAN, with Bader's analysis of the density", "program": "our DFT code", "known_error": "In our tests on over 100 crystals, our DFT code's and VASP's mean charges of an element differed by 0.01 e in the median, and by about 0.3 e at most, in perchlorates, where our DFT code's match a calculation with all the electrons."}, "notes": ["A Bader charge is not an oxidation state: in a salt it's usually smaller, and in an alloy it also counts how the atoms share the space.", "Our own script averages the atoms' charges, and gives any maximum of the density on a bond between two like atoms of a non-metal or metalloid to those atoms.", "Electrons between the atoms, as in an electride, count as an atom's unless the density has a maximum there.", "The values leave out spin–orbit coupling.", "The remaining notes are on the crystal's structure and ground state.", "A partly filled 5f shell has several states in r²SCAN, and a calculation can end in one that is up to 0.1 eV per atom above the lowest, with another gap and another ranking of the magnetic orders. In our tests, r²SCAN's volumes for metals with moments on plutonium ran from 6% too small to 10% too large.", "The ground state's moments on plutonium are the spins alone, without the orbital moments that spin–orbit coupling brings. The real moments on plutonium, and their order, may be quite different, and in many such metals they vanish.", "DFT can miss strong correlation in the 5f bands of plutonium, so the real states at the Fermi level may be quite different.", "r²SCAN can give a metal moments that are too large, or that the real one lacks, and can choose the wrong order."], "structure": {"cell": {"a": 3.421, "c": 22.172}, "sites": [["Li", "1a", 0, 0, 0], ["Pu", "2g", 0, 0, 0.1805], ["Pu", "2g", 0, 0, 0.3934], ["Tl", "1d", 0.5, 0.5, 0.5], ["Tl", "2h", 0.5, 0.5, 0.0755], ["Tl", "2h", 0.5, 0.5, 0.286]], "relaxed_in": "r²SCAN", "starting_structure": "a calculated one from the Open Quantum Materials Database"}, "values": {"mean_charges_e": {"Li": 0.86, "Pu": 0.88, "Tl": -0.88}, "mean_basin_volumes_Å3": {"Li": 3.8, "Pu": 24.9, "Tl": 31.2}}, "ground_state": {"method": "r²SCAN", "program": "our DFT code", "energy_above_hull_meV_per_atom": 1, "magnetic_order": "antiferromagnetic"}, "run_times": {"this_property": ["Our DFT code, r²SCAN single point with Bader charges (10 atoms, 484 k-points, spin-polarised): 57 s on 16 vCPUs (AMD EPYC)."]}}